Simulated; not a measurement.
{"formula": "SnICl", "space_group": "Pnma", "property": "relaxed structure and formation energy", "method": {"name": "r²SCAN+rVV10", "program": "our DFT code", "known_error": "On crystals of molecules or chains in our tests, it missed measured formation enthalpies by 0.07 eV per atom and volumes by 3% on average. Its competing phases and elements may have used one too. Put on one zero, their energies agreed within 0.13 meV per atom in nine of ten, but about one magnetic run in fifty ended in another state."}, "notes": ["A learned potential took the relaxation's first steps, and DFT finished it. No distortion of lower symmetry was looked for, except any that an order of spins or orbitals brings, so the crystal may be unstable against one.", "The values with spin–orbit coupling rest on a further run, with no atom moved. All the others leave it out. In our tests on six compounds, our DFT code and VASP differed by 0.01 eV per atom on average in the coupling's effect on the formation energy.", "The hull is built from a list of measured and predicted phases of these elements, in the same method. Most of those were relaxed by a learned potential and then loosely by DFT, which in a few left the potential's cell as it was.", "The formation energy is relative to grey Sn, solid I₂ and Cl₂ molecules.", "Our list of phases has no other structure of this formula, so none was compared.", "The gap of a halide in r²SCAN+rVV10 is typically 25 to 35% too narrow, by our tests.", "With spin–orbit coupling a gap in r²SCAN+rVV10 is usually too narrow, so it needn't be nearer the real one than the gap without."], "values": {"formation_energy_eV_per_atom": -0.889, "energy_above_hull_meV_per_atom": 0, "cohesive_energy_eV_per_atom": 2.97, "band_gap_eV": 2.72, "gap_is_direct": false, "least_direct_gap_eV": 2.74, "density_g_per_cm3": 4.93, "volume_Å3_per_atom": 31.58, "magnetic_order": "none", "formation_energy_with_spin_orbit_eV_per_atom": -0.874, "band_gap_with_spin_orbit_eV": 2.57, "least_direct_gap_with_spin_orbit_eV": 2.59, "dimensions_of_bonding": 1, "is_polar": false, "nearest_neighbours_Å": {"Sn–Cl": 2.62, "Sn–I": 3.07}, "neighbours": {"Sn": "3 Cl (1 at 2.62 and 2 at 3.00 Å) and 2 I at 3.07 Å [1 more Cl at 3.53 Å]", "I": "2 Sn at 3.07 Å (91° apart)", "Cl": "3 Sn (1 at 2.62 and 2 at 3.00 Å)"}, "lowest_mixture_of_other_formulas": [{"formula": "SnCl2", "space_group": "Pnma", "share_of_atoms": 0.5, "formation_energy_eV_per_atom": -1.218, "structure_is_from": "the Materials Project"}, {"formula": "SnI2", "space_group": "P3m1", "share_of_atoms": 0.5, "formation_energy_eV_per_atom": -0.523, "structure_is_by_analogy": true}], "energy_above_that_mixture_meV_per_atom": -18}, "structure": {"cell": {"a": 8.525, "b": 4.384, "c": 10.139}, "sites": [["Sn", "4c", 0.1422, 0.25, 0.1489], ["I", "4c", 0.4901, 0.25, 0.83], ["Cl", "4c", 0.357, 0.25, 0.4466]], "relaxed_in": "r²SCAN+rVV10", "before_relaxation": {"source": "a calculated one from the Materials Project", "space_group": "Pnma", "cell": {"a": 8.79, "b": 4.41, "c": 10.428}, "sites": [["Sn", "4c", 0.131, 0.25, 0.1484], ["I", "4c", 0.4898, 0.25, 0.8266], ["Cl", "4c", 0.359, 0.25, 0.4477]]}}, "notes_on_the_results": {"notes": ["Through its 2 I and 3 Cl, Sn shares edges with 4 Sn.", "The strongest bonds, judged by their lengths, form chains, and the shortest contact between those is Sn–Cl at 3.53 Å.", "No moments survive from a start with parallel spins.", "The band gap is indirect, from the zone-boundary point k = (0, 0.5, 0.5) to a point near k = (0.08, 0, 0.45). The least direct gap lies at a point near k = (0.16, 0, 0.42). Here k is in the reciprocal axes of the conventional cell."]}, "run_times": {"relaxation_and_ground_state": ["Our DFT code, r²SCAN+rVV10 single point, 2 runs (12 atoms): 12 s (16 k-points) and 26 s (45 k-points, spin-polarised) on 4 vCPUs (AMD EPYC).", "Our DFT code, r²SCAN+rVV10 relaxation, 2 runs (12 atoms): 9 s (108 k-points, 2 steps) and 20 s (45 k-points, 10 steps) on 16 vCPUs (AMD EPYC).", "Our DFT code, r²SCAN+rVV10 single point with band energies, 2 runs (12 atoms, 36 k-points): 5 s (bands at 33 k-points) and 10 s (bands at 56 k-points) on 16 vCPUs (AMD EPYC).", "Our DFT code, r²SCAN+rVV10 single point with band energies, 3 runs (12 atoms, 36 k-points): from 14 s (bands at 10 k-points) to 17 s (bands at 24 k-points) on 4 vCPUs (AMD EPYC), summing to 46 s.", "Our DFT code, r²SCAN+rVV10+SOC single point with band energies, 2 runs (12 atoms, 16 k-points): 15 s (with a search for the band edges over many further k-points) and 16 s (bands at 13 k-points) on 16 vCPUs (AMD EPYC).", "Together these used 26 vCPU-minutes."]}}